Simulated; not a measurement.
{"formula": "Ca2MgAu3Ge4", "space_group": "P-4m2", "property": "Bader charges", "method": {"name": "r²SCAN, with Bader's analysis of the density", "program": "our DFT code", "known_error": "In our tests on over 100 crystals, our DFT code's and VASP's mean charges of an element differed by 0.01 e in the median, and by about 0.3 e at most, in perchlorates, where our DFT code's match a calculation with all the electrons."}, "notes": ["Sites are numbered by element in the order of the structure's list, and are given only where an element's atoms differ by 0.05 e or more.", "A Bader charge is not an oxidation state: in a salt it's usually smaller, and in an alloy it also counts how the atoms share the space.", "Our own script averages the atoms' charges, and gives any maximum of the density on a bond between two like atoms of a non-metal or metalloid to those atoms.", "Electrons between the atoms, as in an electride, count as an atom's unless the density has a maximum there.", "The values leave out spin–orbit coupling."], "structure": {"cell": {"a": 4.239, "c": 11.438}, "sites": [["Ca", "2g", 0, 0.5, 0.2486], ["Mg", "1a", 0, 0, 0], ["Au", "1b", 0.5, 0.5, 0], ["Au", "2g", 0, 0.5, 0.639], ["Ge", "1c", 0.5, 0.5, 0.5], ["Ge", "1d", 0, 0, 0.5], ["Ge", "2g", 0, 0.5, 0.8568]], "relaxed_in": "r²SCAN", "starting_structure": "a calculated one from the Alexandria database"}, "values": {"mean_charges_e": {"Ca": 1.45, "Mg": 1.58, "Au": -1.06, "Ge": -0.32}, "charges_of_unlike_sites_e": {"Au1": -1.13, "Au2": -1.03, "Ge1": 0.17, "Ge2": 0.18, "Ge3": -0.82}, "mean_basin_volumes_Å3": {"Ca": 14.4, "Mg": 6.2, "Au": 27.1, "Ge": 22.3}}, "ground_state": {"method": "r²SCAN", "program": "our DFT code", "energy_above_hull_meV_per_atom": 96, "magnetic_order": "none"}, "run_times": {"this_property": ["Our DFT code, r²SCAN single point with Bader charges (10 atoms, 432 k-points): 60 s on 4 vCPUs (Intel Xeon)."]}}